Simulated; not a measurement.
{"film": "amorphous Ga–Zn oxide (Ga:Zn = 5:1)", "defect": "an added H₂ molecule", "series": "H₂ molecules in amorphous Ga–Zn oxide (Ga:Zn = 5:1), from site to site", "method": "Plane-wave PAW DFT in our DFT code, at the one k-point (¼, ¼, ¼) and at the film's own fixed lattice. r²SCAN found the structures, with the middle of a smooth cutoff at 330 eV in the searches and then at 540 eV. HSE06, DD-PBE0 and HISS are single points at those structures, at 510 eV. DD-PBE0 has 1/ε∞ = 0.309 of exact exchange, by the film's calculated ε∞, and HISS is a double range-separated hybrid. An even number of electrons was relaxed without spin, and then tested for a lower magnetic state in r²SCAN, but in the hybrids only at saddles with a narrow gap. \"HSE06, relaxed\" is no single point, but has each structure converged again in HSE06. At each charge DFT relaxed starting structures about the site, and for a full shell that stayed there a learned potential proposed more. The lowest form at the site was taken, which needn't be the lowest in the cell. Where hops were searched, it then settled, step by step, into any lower minimum that it reaches with its electrons kept, either over less than 0.2 eV or, if that minimum is no hop away, by a way no higher than its lowest hop. Values are for the settled form unless they say otherwise. Only intact H₂ was searched, and a split pair may lie lower. Its turning is treated as a harmonic vibration, which is crude in a wide void. A formation energy has the Fermi level at the conduction edge, counts O from ½O₂ and H from ½H₂ at rest, and has Kumagai and Oba's correction for a charge's images. A level (q/q′) is the Fermi level at which those charges tie. Levels are counted from the same method's conduction edge in the perfect cell, with its atoms at rest, so a negative one is in the gap and a positive one in the band. That edge is at Γ, from a 2×2×2 mesh. Electrons that spread over more than a quarter of the atoms are the band's, and give no value. Atoms' shares and charges, lengths and harmonic wavenumbers are r²SCAN's. A free energy adds the ideal gas and three modes for each atom that comes or goes, and no other change in the film's vibrations or edges. To see whether the glass itself had relaxed, each full shell's form was undone, with any missing O put back in the best of up to 25 holes. A form one hop away wasn't, and may include such a gain. It's the end of one of the lowest few hops, and others may end lower. In, Ga and Zn count as bonded to O within 2.65, 2.35 and 2.5 Å, and to H within 2.45, 2.2 and 2.25. A bond to O is broken or made if it passes that by 0.15 Å on both sides. Coordinates are in Å from the O, the vacant site, the H or the middle of two H.", "film's_making": "The film is modelled by 8 cubic, periodic and stoichiometric cells of 174 atoms, with no surface and no hydrogen of their own. A learned potential cooled each from a melt, at 10 K/ps from 1,900 to 700 K, at no pressure. r²SCAN relaxed the cells to zero pressure, though a cube keeps a shear stress of about 1 GPa, and aged them: it put a vacancy (neutral, and +2) or a proton at each O, or a hydride beside each metal atom, relaxed, undid that and relaxed again, and kept any form that was over 0.04 eV lower with no O–O or metal–metal bond. A wider search can still find lower ones. A sputtered or ALD film isn't made so, and its structure may differ.", "known_errors": "At 34 sites r²SCAN's search was repeated with twice the effort and another seed. Of their 60 forms, 49 kept their energy within 0.05 eV. Seven came out lower, by up to 0.4 eV (about 30% of r²SCAN's gap), and four higher, by up to 0.75. Forms in five compositions were relaxed again in cells eight times as large, in r²SCAN at the lower cutoff and with no new search. Some bare vacancies then gave their electrons to the band, and fell by 0.4 to 1.5 eV (30% of r²SCAN's gap or more), so the small cell can hold forms that a film wouldn't. They were all three neutral ones whose filled level lay within 0.3 eV of the conduction edge, three of 13 from there to 0.7, and seven of nine at +1 within 0.6, but none of 13 deeper forms. With electrons kept at the defect, 39 levels moved by 0.05 eV (root mean square; 4% of that gap), and 81 formation energies by 0.06, but 20 others, in which more than five atoms move over 0.5 Å, by 0.18 (15%). At the same structures, 16 r²SCAN levels differed in VASP by 0.04 eV, and 40 formation energies by 0.07 (root mean squares; 3 and 5% of the gap). From each method's conduction edge, 29 levels lay on average 0.57 eV higher in r²SCAN than in the RPA with G₀W₀'s edge, and 0.40 higher in HSE06 (19 and 14% of G₀W₀'s gap). DD-PBE0's and HISS's differed from the RPA's by 2 and 5% of it (root mean squares), though their gaps are 17% wider.", "lab_check": "We found no measured energy of H₂ in such a film, so that is unchecked. In crystalline ZnO, r²SCAN's harmonic H–H stretch was 1.4% under the one that measured lines imply.", "cell": {"atoms": "Ga60 Zn12 O102", "side_Å": 12.78, "film's_density_g/cm³": 5.2}, "site": "cell 4, site 173, an O that was chosen beside its cell's widest void", "cell's_gap_eV": {"r²SCAN": 2.16, "HSE06": 3.33, "DD-PBE0": 4.65, "HISS": 4.38, "HSE06, relaxed": 3.34}, "charges": [{"charge": "0", "starting_structures": "33, of which 6 went to another place or bonding", "hydrogen_is": "H₂", "hydrogen": [{"nearest_O_Å": 2.186, "other_H_Å": 0.747, "Bader_charge_e": 0.03}, {"nearest_O_Å": 2.487, "other_H_Å": 0.747, "Bader_charge_e": -0.04}], "from_the_chosen_site_Å": 2.57, "film's_change": {"furthest_move": "Ga by 1.08 Å", "move_over_0.5_Å": "1 Ga and 1 O", "bonds_broken": "2 Ga–O", "bonds_made": "2 Ga–O and 1 Zn–O"}, "atoms_within_3.5_Å_xyz": "H 0.32 -0.11 0.17; H -0.32 0.11 -0.17; O 2.25 -0.66 1.02; O -2.34 -1.01 0.75; Ga 0.16 2.59 0.59; O -1.18 1.83 1.66; O -0.06 2.47 -1.23; O 2.06 0.34 -1.84; O 0.30 -2.78 0.38; O -0.13 -0.05 -2.90; Ga -1.78 0.07 2.34; Ga 1.21 -1.31 -2.53; Ga 0.80 1.56 -2.56; O -0.78 -1.55 2.59; Ga -1.41 -2.63 0.98; Ga 3.09 -0.58 -0.64; O 1.63 2.28 1.59", "H's_wavenumbers_cm⁻¹": [4316, 590, 511, 443, 420, 310], "formation_energy_eV": {"r²SCAN": 0.09, "HSE06": 0.18, "DD-PBE0": 0.15, "HISS": 0.16, "HSE06, relaxed": 0.18}, "to_add_for_a_free_energy_eV": {"for its H, against 0.05 bar of H₂": {"100 °C": 0.61}}}], "note_on_the_runs": "A run of rough relaxations has up to four, with the time of all and the steps of the longest.", "run_times": ["rough r²SCAN relaxations of a search, in our DFT code, 11 runs (174 to 176 atoms): 67 to 1,013 s each on 4 vCPUs (AMD EPYC, Intel Xeon).", "relaxations with a learned potential, and not DFT (176 atoms): 8 s on one shared H100.", "r²SCAN relaxation and single point, in our DFT code, 2 runs (174 to 176 atoms): 172 to 394 s each on 8 vCPUs (AMD EPYC, AMD EPYC 9755).", "single points in HSE06, DD-PBE0, HISS, with the search for lower states, in our DFT code (176 atoms): 1,674 s on 16 vCPUs (AMD EPYC 9755).", "HSE06 relaxation and single point, in our DFT code (176 atoms): 1,027 s on 16 vCPUs (AMD EPYC 9755).", "r²SCAN force constants by finite differences, in our DFT code (176 atoms): 509 s on 8 vCPUs (AMD EPYC 9755).", "the molecule H₂ in each method, in our DFT code (2 atoms): 41 s on one H200.", "rough r²SCAN relaxations of a search, in our DFT code (174 atoms): 8 s on one H200.", "r²SCAN relaxation and single point, in our DFT code (174 atoms): 11 s on one H200.", "single points in HSE06, DD-PBE0, HISS, with the search for lower states, in our DFT code (174 atoms): 35 s on one H200.", "HSE06 relaxation and single point, in our DFT code (174 atoms): 18 s on one H200.", "single points in r²SCAN, HSE06, DD-PBE0, HISS, with the search for lower states, in our DFT code (174 atoms): 113 s on one H200.", "single points in HSE06, with the search for lower states, in our DFT code (174 atoms): 34 s on one H200."]}